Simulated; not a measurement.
{"formula": "SrCa2MgNi", "space_group": "P4/mmm", "property": "optical response and colour of a metal", "method": {"name": "r²SCAN", "program": "dft", "known_error": "In our tests on 21 metals, its reflectance near 633 nm missed the measured one by 4 percentage points in the median, but by 19 to 28 in copper, TiN and AuAl₂, and in an earlier test by 38 in VN."}, "notes": ["The spectrum is that of independent particles, without local fields or spin–orbit coupling. The free electrons' damping isn't calculated, but taken as 0.1 eV. The transitions between bands are smeared by 0.1 eV, and their lifetimes, which would smooth peaks and dips, are left out.", "A reflectance is a flat surface's at normal incidence, and the colour is that of its mirror reflection in daylight. They and ε are means over polarisations. The film is free-standing and has that mean ε, and the sunlight is AM1.5G. The sphere is far smaller than the wavelength, and a value for a range is a mean over photon energy.", "These are the figures of the magnetic order that is given, and can change much with that order. The plasma energy and colour can be far off if the moments are false.", "The lowest plasmon is taken as the first energy at which ε₁ rises through zero with an ε₂ under 2, or under 5 if that zero is sharp. The strongest peak of energy loss can lie far higher. Over 8 eV ε₁ often grazes zero, so the plasmon can be many eV wide, and another zero could have counted. Its energy hasn't been tested against measurement.", "The remaining notes are on the crystal's structure and ground state.", "r²SCAN can give a metal moments that are too large, or that the real one lacks, and can choose the wrong order."], "structure": {"cell": {"a": 5.467, "c": 5.29}, "sites": [["Sr", "1a", 0, 0, 0], ["Ca", "2e", 0, 0.5, 0.5], ["Mg", "1c", 0.5, 0.5, 0], ["Ni", "1d", 0.5, 0.5, 0.5]], "relaxed_in": "r²SCAN", "starting_structure": "a calculated one from the Alexandria database"}, "values": {"unscreened_plasma_energy_of_free_electrons_eV": 3.31, "least_unscreened_plasma_energy_over_polarisations_eV": 3.21, "polarisation_of_plasmon_and_onset": "none, as they are those of the mean ε", "lowest_plasmon_eV": 9.54, "interband_onset_eV": null, "reflectance_percent": {"450 nm": 55, "550 nm": 55, "633 nm": 59, "650 nm": 59}, "permittivity_at_633_nm": {"ε1": -6.4, "ε2": 11}, "interband_ε2": {"0.5 eV": 42, "0.75 eV": 37, "1 eV": 25, "1.25 eV": 19, "1.5 eV": 14, "2 eV": 10, "3 eV": 4.9, "5 eV": 2.7}, "plasmonic_quality_−ε1/ε2_at_633_nm": 0.57, "colour_CIELAB": {"L*": 80, "a*": 2, "b*": 2, "C*": 2}, "sunlight_absorbed_by_an_opaque_piece_percent": 40, "daylight_through_a_10_nm_film_percent": 42, "width_of_hyperbolic_range_eV": 0.0, "absorption_of_a_small_sphere_in_water_um2_per_um3": {"400 to 700 nm": 38, "700 to 1350 nm": 8.1}, "mean_interband_ε2_from_800_to_2500_nm": 26}, "ground_state": {"method": "r²SCAN", "program": "dft", "energy_above_hull_meV_per_atom": 97, "magnetic_order": "ferromagnetic"}, "notes_on_the_results": {"notes": ["The free electrons' plasma energy is 3.31 eV (3.2 across c and 3.5 along c). With the transitions between bands, the lowest plasmon lies at 9.54 eV, where the mean ε₁ rises through zero and ε₂, with the free electrons' part, is 0.39.", "The mean ε₂ of the transitions between bands is already over 1 at 0.3 eV, the lowest energy that is looked at, so no onset is given. A clear window, in which it stays under 1 just above the plasmon, is looked for only where the plasmon lies under 5 eV.", "At 633 nm, by axis, ε is −4.3 + 12i across c and −11 + 9.3i along c. Depending on the polarisation, it reflects 54% across c and 70% along c, a contrast of 16 points.", "Between 0.5 and 5 eV, a small sphere of it in water absorbs with its most prominent peak at 4.28 eV, where its cross-section for each volume is 119 μm² per μm³ and ε is −1.8 + 2.5i. The sphere's plasmon needs ε₁ near −3.5 and a small ε₂."]}, "run_times": {"this_property": ["r²SCAN single point with independent-particle optics (5 atoms, 588 k-points, 294-point k-mesh for the optics, 94 bands, k·p interpolation between the k-points, spin-polarised): 2.4 min on 4 vCPUs (Intel Xeon)."]}}